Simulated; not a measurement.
{"formula": "CH3LiO3", "space_group": "Pna2_1", "property": "Raman spectrum", "method": {"name": "harmonic modes at Γ, from force constants by displacements in r²SCAN+rVV10, and Born charges and Raman tensors by perturbation theory in r²SCAN, with Placzek's formula for a powder's areas at 532 nm and 300 K, off resonance", "program": "The DFT code, with our own scripts for the modes, their symmetries and their areas", "known_error": "In our tests on 40 insulators, half of 110 measured Raman lines were met within 1.4%, and nine in ten within 7%; the line of largest area was the one that is measured strongest in 8 of 10 crystals (whose spectra we took from memory), and no efficiency was set against a measured one."}, "notes": ["Strongest means of largest area. Widths aren't calculated, and a narrow line may stand taller.", "Only a few kinds of bond are examined in naming a mode's motion, so it may also stretch others.", "Stability away from Γ wasn't calculated.", "The remaining notes are on the crystal's structure and ground state.", "The gap in r²SCAN+rVV10 is typically 20 to 30% too narrow, by our tests."], "caution": "Some of these results are doubtful; see the notes after them.", "structure": {"cell": {"a": 9.917, "b": 6.206, "c": 4.759}, "sites": [["Li", "4a", 0.0515, 0.114, 0], ["H", "4a", 0.0196, 0.5197, 0.3843], ["H", "4a", 0.1275, 0.6038, 0.6046], ["H", "4a", 0.2087, 0.6482, 0.1068], ["C", "4a", 0.2008, 0.1083, 0.4821], ["O", "4a", 0.0301, 0.6055, 0.5561], ["O", "4a", 0.0917, 0.0815, 0.6115], ["O", "4a", 0.2142, 0.0943, 0.2199]], "relaxed_in": "r²SCAN+rVV10", "starting_structure": "a calculated one from the Materials Project"}, "values": {"lines_allowed_by_symmetry": 93, "strongest_line_cm-1": 3171, "strongest_line_percent_of_area": 15, "strongest_line_efficiency_1e-9_per_cm_per_sr": 46, "total_efficiency_1e-9_per_cm_per_sr": 300, "lines": [{"frequency_cm-1": 43, "symmetry": "B1", "area_percent_of_strongest": null, "kinetic_energy_and_motion": "O 77%"}, {"frequency_cm-1": 49, "symmetry": "A2", "area_percent_of_strongest": null, "kinetic_energy_and_motion": "O 65%, C 22%; shifts HCO₂ groups"}, {"frequency_cm-1": 75, "symmetry": "A2", "area_percent_of_strongest": 6, "kinetic_energy_and_motion": "O 90%"}, {"frequency_cm-1": 84, "symmetry": "B2", "area_percent_of_strongest": 11, "kinetic_energy_and_motion": "O 71%, C 20%; shifts HCO₂ groups"}, {"frequency_cm-1": 87, "symmetry": "A1", "area_percent_of_strongest": 5, "kinetic_energy_and_motion": "O 65%, C 29%; shifts HCO₂ groups"}, {"frequency_cm-1": 105, "symmetry": "B1", "area_percent_of_strongest": "<1", "kinetic_energy_and_motion": "O 89%; turns HCO₂ groups"}, {"frequency_cm-1": 112, "symmetry": "A1", "area_percent_of_strongest": 13, "kinetic_energy_and_motion": "O 89%"}, {"frequency_cm-1": 114, "symmetry": "B2", "area_percent_of_strongest": 25, "kinetic_energy_and_motion": "O 78%; turns HCO₂ groups"}, {"frequency_cm-1": 117, "symmetry": "A2", "area_percent_of_strongest": 4, "kinetic_energy_and_motion": "O 71%, C 21%; shifts HCO₂ groups"}, {"frequency_cm-1": 131, "symmetry": "A1", "area_percent_of_strongest": 1, "kinetic_energy_and_motion": "O 83%"}, {"frequency_cm-1": 133, "symmetry": "B2", "area_percent_of_strongest": 1, "kinetic_energy_and_motion": "O 66%, C 24%; shifts HCO₂ groups"}, {"frequency_cm-1": 133, "symmetry": "B1", "area_percent_of_strongest": 2, "kinetic_energy_and_motion": "O 63%, C 26%; shifts HCO₂ groups"}, {"frequency_cm-1": 137, "symmetry": "A2", "area_percent_of_strongest": 14, "kinetic_energy_and_motion": "O 86%"}, {"frequency_cm-1": 156, "symmetry": "A1", "area_percent_of_strongest": 2, "kinetic_energy_and_motion": "O 82%"}, {"frequency_cm-1": 173, "symmetry": "B1", "area_percent_of_strongest": 2, "kinetic_energy_and_motion": "O 51%, C 28%, H 15%"}, {"frequency_cm-1": 179, "symmetry": "B2", "area_percent_of_strongest": 2, "kinetic_energy_and_motion": "O 82%"}, {"frequency_cm-1": 179, "symmetry": "A2", "area_percent_of_strongest": 2, "kinetic_energy_and_motion": "O 68%, C 19%"}, {"frequency_cm-1": 186, "symmetry": "A1", "area_percent_of_strongest": 8, "kinetic_energy_and_motion": "O 57%, C 22%; turns HCO₂ groups"}, {"frequency_cm-1": 187, "symmetry": "B2", "area_percent_of_strongest": 75, "kinetic_energy_and_motion": "O 38%, C 32%, H 26%; turns HCO₂ groups"}, {"frequency_cm-1": 194, "symmetry": "B1", "area_percent_of_strongest": 2, "kinetic_energy_and_motion": "O 71%"}, {"frequency_cm-1": 197, "symmetry": "A2", "area_percent_of_strongest": 27, "kinetic_energy_and_motion": "O 61%, H 18%, C 17%; turns HCO₂ groups"}, {"frequency_cm-1": 212, "symmetry": "A1", "area_percent_of_strongest": 15, "kinetic_energy_and_motion": "O 52%, H 27%, C 19%; turns HCO₂ groups"}, {"frequency_cm-1": 237, "symmetry": "A2", "area_percent_of_strongest": "<1", "kinetic_energy_and_motion": "O 76%, Li 16%; shifts H₂O groups"}, {"frequency_cm-1": 243, "symmetry": "B1", "area_percent_of_strongest": 1, "kinetic_energy_and_motion": "O 61%, H 24%; turns HCO₂ groups"}, {"frequency_cm-1": 244, "symmetry": "A1", "area_percent_of_strongest": 11, "kinetic_energy_and_motion": "O 78%"}, {"frequency_cm-1": 245, "symmetry": "B2", "area_percent_of_strongest": 7, "kinetic_energy_and_motion": "O 73%, H 17%"}, {"frequency_cm-1": 251, "symmetry": "A2", "area_percent_of_strongest": 38, "kinetic_energy_and_motion": "O 53%, H 26%, C 17%; turns HCO₂ groups"}, {"frequency_cm-1": 277, "symmetry": "B2", "area_percent_of_strongest": "<1", "kinetic_energy_and_motion": "O 88%; shifts H₂O groups"}, {"frequency_cm-1": 279, "symmetry": "B1", "area_percent_of_strongest": "<1", "kinetic_energy_and_motion": "O 90%; shifts H₂O groups"}, {"frequency_cm-1": 287, "symmetry": "A2", "area_percent_of_strongest": "<1", "kinetic_energy_and_motion": "O 80%"}, {"frequency_cm-1": 292, "symmetry": "B2", "area_percent_of_strongest": "<1", "kinetic_energy_and_motion": "O 91%; turns HCO₂ groups"}, {"frequency_cm-1": 315, "symmetry": "A1", "area_percent_of_strongest": 2, "kinetic_energy_and_motion": "O 76%"}, {"frequency_cm-1": 318, "symmetry": "B1", "area_percent_of_strongest": 1, "kinetic_energy_and_motion": "O 90%; turns HCO₂ groups"}, {"frequency_cm-1": 459, "symmetry": "A2", "area_percent_of_strongest": "<1", "kinetic_energy_and_motion": "Li 82%"}, {"frequency_cm-1": 461, "symmetry": "A1", "area_percent_of_strongest": "<1", "kinetic_energy_and_motion": "Li 80%"}, {"frequency_cm-1": 466, "symmetry": "B1", "area_percent_of_strongest": "<1", "kinetic_energy_and_motion": "Li 79%, O 16%"}, {"frequency_cm-1": 467, "symmetry": "B2", "area_percent_of_strongest": "<1", "kinetic_energy_and_motion": "Li 76%, O 21%"}, {"frequency_cm-1": 468, "symmetry": "A2", "area_percent_of_strongest": "<1", "kinetic_energy_and_motion": "Li 86%"}, {"frequency_cm-1": 470, "symmetry": "A1", "area_percent_of_strongest": "<1", "kinetic_energy_and_motion": "Li 80%, O 17%"}, {"frequency_cm-1": 484, "symmetry": "A1", "area_percent_of_strongest": "<1", "kinetic_energy_and_motion": "Li 81%, O 18%"}, {"frequency_cm-1": 491, "symmetry": "B1", "area_percent_of_strongest": "<1", "kinetic_energy_and_motion": "Li 86%"}, {"frequency_cm-1": 501, "symmetry": "B2", "area_percent_of_strongest": "<1", "kinetic_energy_and_motion": "Li 89%"}, {"frequency_cm-1": 503, "symmetry": "A2", "area_percent_of_strongest": "<1", "kinetic_energy_and_motion": "Li 72%, O 26%"}, {"frequency_cm-1": 515, "symmetry": "B1", "area_percent_of_strongest": "<1", "kinetic_energy_and_motion": "Li 89%"}, {"frequency_cm-1": 532, "symmetry": "B2", "area_percent_of_strongest": "<1", "kinetic_energy_and_motion": "Li 83%"}, {"frequency_cm-1": 636, "symmetry": "A1", "area_percent_of_strongest": "<1", "kinetic_energy_and_motion": "H 96%; turns H₂O groups"}, {"frequency_cm-1": 637, "symmetry": "A2", "area_percent_of_strongest": "<1", "kinetic_energy_and_motion": "H 96%; turns H₂O groups"}, {"frequency_cm-1": 724, "symmetry": "A2", "area_percent_of_strongest": "<1", "kinetic_energy_and_motion": "H 92%; turns H₂O groups"}, {"frequency_cm-1": 728, "symmetry": "A1", "area_percent_of_strongest": 2, "kinetic_energy_and_motion": "H 92%; turns H₂O groups"}, {"frequency_cm-1": 737, "symmetry": "B1", "area_percent_of_strongest": "<1", "kinetic_energy_and_motion": "H 85%; turns H₂O groups"}, {"frequency_cm-1": 764, "symmetry": "B2", "area_percent_of_strongest": "<1", "kinetic_energy_and_motion": "H 86%; turns H₂O groups"}, {"frequency_cm-1": 795, "symmetry": "B2", "area_percent_of_strongest": "<1", "kinetic_energy_and_motion": "O 72%, C 21%; bends HCO₂ groups"}, {"frequency_cm-1": 795, "symmetry": "A1", "area_percent_of_strongest": 2, "kinetic_energy_and_motion": "O 75%, C 21%; bends HCO₂ groups"}, {"frequency_cm-1": 804, "symmetry": "B1", "area_percent_of_strongest": 4, "kinetic_energy_and_motion": "O 69%, C 20%; bends HCO₂ groups"}, {"frequency_cm-1": 805, "symmetry": "A2", "area_percent_of_strongest": "<1", "kinetic_energy_and_motion": "O 76%, C 19%; bends HCO₂ groups"}, {"frequency_cm-1": 885, "symmetry": "B2", "area_percent_of_strongest": "<1", "kinetic_energy_and_motion": "H 91%; turns H₂O groups"}, {"frequency_cm-1": 887, "symmetry": "B1", "area_percent_of_strongest": "<1", "kinetic_energy_and_motion": "H 91%; turns H₂O groups"}, {"frequency_cm-1": 909, "symmetry": "A1", "area_percent_of_strongest": "<1", "kinetic_energy_and_motion": "H 96%; turns H₂O groups"}, {"frequency_cm-1": 913, "symmetry": "A2", "area_percent_of_strongest": "<1", "kinetic_energy_and_motion": "H 96%; turns H₂O groups"}, {"frequency_cm-1": 976, "symmetry": "B2", "area_percent_of_strongest": "<1", "kinetic_energy_and_motion": "H 97%; turns H₂O groups"}, {"frequency_cm-1": 983, "symmetry": "B1", "area_percent_of_strongest": "<1", "kinetic_energy_and_motion": "H 98%; turns H₂O groups"}, {"frequency_cm-1": 1064, "symmetry": "A2", "area_percent_of_strongest": 1, "kinetic_energy_and_motion": "H 56%, C 38%; bends HCO₂ groups"}, {"frequency_cm-1": 1065, "symmetry": "B1", "area_percent_of_strongest": "<1", "kinetic_energy_and_motion": "H 56%, C 38%; bends HCO₂ groups"}, {"frequency_cm-1": 1065, "symmetry": "B2", "area_percent_of_strongest": "<1", "kinetic_energy_and_motion": "H 56%, C 38%; bends HCO₂ groups"}, {"frequency_cm-1": 1066, "symmetry": "A1", "area_percent_of_strongest": 2, "kinetic_energy_and_motion": "H 56%, C 38%; bends HCO₂ groups"}, {"frequency_cm-1": 1385, "symmetry": "A1", "area_percent_of_strongest": 31, "kinetic_energy_and_motion": "O 50%, C 37%; stretches C–O symmetrically"}, {"frequency_cm-1": 1385, "symmetry": "B2", "area_percent_of_strongest": 7, "kinetic_energy_and_motion": "O 48%, C 35%, H 17%; stretches C–O symmetrically"}, {"frequency_cm-1": 1392, "symmetry": "B1", "area_percent_of_strongest": 12, "kinetic_energy_and_motion": "O 51%, C 37%; stretches C–O symmetrically"}, {"frequency_cm-1": 1393, "symmetry": "A2", "area_percent_of_strongest": "<1", "kinetic_energy_and_motion": "O 42%, C 29%, H 29%; stretches C–O symmetrically"}, {"frequency_cm-1": 1400, "symmetry": "A1", "area_percent_of_strongest": 11, "kinetic_energy_and_motion": "H 74%, O 19%; bends HCO₂ groups"}, {"frequency_cm-1": 1402, "symmetry": "B1", "area_percent_of_strongest": 9, "kinetic_energy_and_motion": "H 77%, O 18%; bends HCO₂ groups"}, {"frequency_cm-1": 1403, "symmetry": "B2", "area_percent_of_strongest": 2, "kinetic_energy_and_motion": "H 72%, O 20%; bends HCO₂ groups"}, {"frequency_cm-1": 1408, "symmetry": "A2", "area_percent_of_strongest": "<1", "kinetic_energy_and_motion": "H 63%, O 24%; bends HCO₂ groups"}, {"frequency_cm-1": 1608, "symmetry": "A1", "area_percent_of_strongest": "<1", "kinetic_energy_and_motion": "C 67%, O 23%; stretches C–O antisymmetrically"}, {"frequency_cm-1": 1609, "symmetry": "B2", "area_percent_of_strongest": "<1", "kinetic_energy_and_motion": "C 68%, O 23%; stretches C–O antisymmetrically"}, {"frequency_cm-1": 1616, "symmetry": "B1", "area_percent_of_strongest": "<1", "kinetic_energy_and_motion": "C 68%, O 23%; stretches C–O antisymmetrically"}, {"frequency_cm-1": 1636, "symmetry": "A2", "area_percent_of_strongest": "<1", "kinetic_energy_and_motion": "C 62%, O 24%; stretches C–O antisymmetrically"}, {"frequency_cm-1": 1656, "symmetry": "B1", "area_percent_of_strongest": "<1", "kinetic_energy_and_motion": "H 93%; bends H₂O groups"}, {"frequency_cm-1": 1658, "symmetry": "B2", "area_percent_of_strongest": "<1", "kinetic_energy_and_motion": "H 94%; bends H₂O groups"}, {"frequency_cm-1": 1698, "symmetry": "A1", "area_percent_of_strongest": "<1", "kinetic_energy_and_motion": "H 95%; bends H₂O groups"}, {"frequency_cm-1": 1708, "symmetry": "A2", "area_percent_of_strongest": "<1", "kinetic_energy_and_motion": "H 86%; bends H₂O groups"}, {"frequency_cm-1": 2962, "symmetry": "A1", "area_percent_of_strongest": 52, "kinetic_energy_and_motion": "H 92%; stretches C–H"}, {"frequency_cm-1": 2962, "symmetry": "B1", "area_percent_of_strongest": 39, "kinetic_energy_and_motion": "H 92%; stretches C–H"}, {"frequency_cm-1": 2962, "symmetry": "B2", "area_percent_of_strongest": 12, "kinetic_energy_and_motion": "H 92%; stretches C–H"}, {"frequency_cm-1": 2963, "symmetry": "A2", "area_percent_of_strongest": 3, "kinetic_energy_and_motion": "H 92%; stretches C–H"}, {"frequency_cm-1": 3158, "symmetry": "B1", "area_percent_of_strongest": 23, "kinetic_energy_and_motion": "H 93%; stretches O–H"}, {"frequency_cm-1": 3171, "symmetry": "A1", "area_percent_of_strongest": 100, "kinetic_energy_and_motion": "H 95%; stretches O–H"}, {"frequency_cm-1": 3181, "symmetry": "B2", "area_percent_of_strongest": 2, "kinetic_energy_and_motion": "H 93%; stretches O–H"}, {"frequency_cm-1": 3213, "symmetry": "A2", "area_percent_of_strongest": "<1", "kinetic_energy_and_motion": "H 95%; stretches O–H"}, {"frequency_cm-1": 3361, "symmetry": "A1", "area_percent_of_strongest": 40, "kinetic_energy_and_motion": "H 93%; stretches O–H"}, {"frequency_cm-1": 3365, "symmetry": "A2", "area_percent_of_strongest": 1, "kinetic_energy_and_motion": "H 93%; stretches O–H"}, {"frequency_cm-1": 3484, "symmetry": "B2", "area_percent_of_strongest": 7, "kinetic_energy_and_motion": "H 94%; stretches O–H"}, {"frequency_cm-1": 3484, "symmetry": "B1", "area_percent_of_strongest": 6, "kinetic_energy_and_motion": "H 94%; stretches O–H"}], "optical_modes_by_where_symmetry_allows_them": {"Raman": "24A2", "Raman and infrared": "23A1 + 23B1 + 23B2"}, "mean_electronic_permittivity": 2.18}, "ground_state": {"method": "r²SCAN+rVV10", "program": "dft", "energy_above_hull_meV_per_atom": 68, "magnetic_order": "none"}, "notes_on_the_results": {"notes": ["Its lines under 50 cm⁻¹ aren't counted among the strongest, in the shares or in the efficiencies. They lie close to the laser's own line, and their areas go nearly as the inverse square of an unsure frequency. As calculated, and in percent of the strongest line above 50 cm⁻¹, those areas are under 1 at 43 and 3 at 49 cm⁻¹.", "The line at 187 cm⁻¹ is 75% as strong as the strongest, so the calculation's error could make them change places.", "In the vibration at 3171 cm⁻¹, with the largest move of an atom taken as 0.1 Å, the first-order changes of length include +0.02 to +0.11 Å for O–H (0.98 to 0.99 Å long).", "For the three strongest lines above 50 cm⁻¹, the sites with at least 15% of the kinetic energy are: H2 (89%) in the A1 line at 3171 cm⁻¹; C (32%), H3 (24%) and O1 (17%) in the B2 line at 187 cm⁻¹; H3 (92%) in the A1 line at 2962 cm⁻¹. An element's sites are numbered in the structure's order.", "Polar modes are given at their transverse frequencies, with only the Raman area that is scattered within about 15 cm⁻¹ of those. Their longitudinal and oblique waves scatter at other frequencies, up to 3494 cm⁻¹, and are left out of the lines, the total and the shares."]}, "run_times": {"this_property": ["r²SCAN+rVV10 finite-difference Γ-point phonons with their ground state (32 atoms, 36 k-points): 2.5 min on 16 vCPUs (AMD EPYC).", "r²SCAN DFPT permittivity and Born charges with their ground state (32 atoms, 36 k-points, further k-points of its own for the field's response): 11 s on 16 vCPUs (AMD EPYC).", "r²SCAN DFPT Raman tensors and χ⁽²⁾ with their ground state (32 atoms, 24 k-points, further k-points of its own for the field's response): 23 s on 16 vCPUs (AMD EPYC).", "Together these used 48 vCPU-minutes."]}}